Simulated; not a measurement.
{"formula": "Y5Ir2", "space_group": "C2/c", "property": "surface energy and work function", "of": {"face": "(0 0 1)", "termination": "YIr, with Y at 0.72 Å beneath it as cut"}, "method": {"name": "r²SCAN on a slab", "program": "dft", "known_error": "In our r²SCAN tests, work functions were 0.2 eV too low on average and up to 0.7 (37 faces of 16 crystals), and five elements' mean surface energies within 21% of measurement; compounds' are untested."}, "notes": ["The surface stress is rough: in our test on one face of a metal, it went from 0.8 to 1.9 N/m with the mesh and the thickness.", "The cut breaks 11.6 Y–Ir (2.84 to 2.90 Å) and 11.6 Y–Y (3.55 to 3.61 Å) bonds per nm², for the two new faces together.", "The slab is bare and stoichiometric. A learned potential (PET-OMat) chose its cut and starting positions, from which r²SCAN relaxed it. A reconstruction may have been missed, and no other thickness was tried.", "The values leave out spin–orbit coupling."], "caution": "Some of these results are doubtful; see the notes after them.", "structure": {"cell": {"a": 15.762, "b": 6.543, "c": 7.217, "beta": 96.72}, "sites": [["Y", "4e", 0, 0.0694, 0.25], ["Y", "8f", 0.092, 0.3832, 0.9158], ["Y", "8f", 0.2192, 0.0652, 0.3204], ["Ir", "8f", 0.1094, 0.2179, 0.5738]], "relaxed_in": "r²SCAN", "starting_structure": "a calculated one from the Materials Project", "slab": {"atoms": 28, "thickness_A": 14.3, "surface_cell": {"a": 6.54, "b": 8.53, "gamma": 67.5}}}, "values": {"surface_energy_J_per_m2": 1.26, "work_function_eV": 3.19, "tensile_surface_stress_averaged_over_directions_N_per_m": 0.7, "outer_atoms_move_out_from_slab_middle_A": {"Y": -0.14, "Ir": -0.29}}, "ground_state": {"method": "r²SCAN", "program": "dft", "energy_above_hull_meV_per_atom": 0, "magnetic_order": "none"}, "notes_on_the_results": {"notes": ["Another cut of this face, which the learned potential puts about as low or lower, wasn't calculated to the end or failed a check."]}, "run_times": {"this_property": ["The learned potential PET-OMat, first guess at the structure, which DFT may not use (14 atoms): 10 s on 4 vCPUs (Intel Xeon).", "The learned potential PET-OMat, screening and relaxations of candidate slabs, 3 runs (at most 112 atoms): from 51 s (1 face) to 4.6 min (15 faces) on 16 vCPUs (AMD EPYC), summing to 6.5 min.", "r²SCAN relaxation in a fixed cell, 4 runs (cell with vacuum): from 52 s (28 atoms, 30 k-points, 5 steps) to 6.3 min (56 atoms, 18 k-points, 13 steps) on 16 vCPUs (AMD EPYC), summing to 9.4 min.", "r²SCAN single point, 8 runs: from 36 s (14 atoms, 648 k-points) to 2.5 min (56 atoms, 36 k-points, cell with vacuum) on 16 vCPUs (AMD EPYC), summing to 9.9 min.", "Together these used 6.9 vCPU-hours.", "These runs were for 4 cuts of its faces together."]}}